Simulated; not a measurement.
{"formula": "InAsSe3", "space_group": "Cmc2_1", "property": "point defect", "of": {"defect": "interstitial H"}, "method": {"name": "HSE06 supercell at one k-point, with the atoms held where r²SCAN+rVV10 left them after a search in PBEsol, and corrected for its size", "program": "VASP 6.6.1, with our DFT code for the band gap and the permittivities, and pydefect 0.10.1 for the correction", "known_error": "Hydrogen's levels were 0.09 eV from measured ones on average in eight semiconductors."}, "notes": ["Charges from +1 to −1 were calculated, in a supercell of 50 atoms whose images lie 10.1 Å apart. There, at one mean-value k-point, away from Γ, VASP relaxed eleven defect structures with PBEsol, and then, with r²SCAN+rVV10, the best at each charge that the defect held. A relaxation stops, often at its first step in the second functional, once it is predicted to gain under 4 meV more in the first or 8 meV in the second, and that gain is counted. One that runs out of steps may have up to 50 meV left. The size correction (after Kumagai and Oba) uses a static permittivity of 11 to 65 by axis.", "Only its likeliest places were calculated, so a lower one may have been missed. Only the nearest neighbours are listed, so longer bonds may be left out."], "caution": "The crystal's structure or ground state is in some doubt; see the notes after the results.", "structure": {"cell": {"a": 3.855, "b": 19.414, "c": 6.598}, "sites": [["In", "4a", 0, 0.162, 0], ["As", "4a", 0, 0.3522, 0.0001], ["Se", "4a", 0, 0.0791, 0.3424], ["Se", "4a", 0, 0.2502, 0.6535], ["Se", "4a", 0, 0.4164, 0.3236]], "relaxed_in": "r²SCAN+rVV10", "starting_structure": "a calculated one from the Alexandria database"}, "values": {"host_band_gap_eV": 1.22, "stable_charges": [1, -1], "transition_levels": [{"charges": "+1/-1", "above_valence_band_eV": 0.83, "below_conduction_band_eV": 0.39}]}, "ground_state": {"method": "r²SCAN+rVV10", "program": "our DFT code", "energy_above_hull_meV_per_atom": 4, "magnetic_order": "none"}, "notes_on_the_results": {"notes": ["VASP then ran HSE06 on three of the defect's structures and on the perfect cell, with the atoms held. Those are the states that were stable in r²SCAN or might become so, and the hybrid hasn't tested any other charge. The valence-band top is the perfect cell's highest level, moved by r²SCAN's step from its k-point to the true top, and the gap of 1.2 eV is HSE06's by our DFT code.", "As the Fermi level rises through the gap, the defect's charge goes from +1 to −1. (+1/−1) lies 0.83 eV above the valence-band top and 0.39 eV below the conduction-band bottom. It takes more than one electron at once (negative U), and there the charge 0 lies 0.38 eV higher by a hydrogen-like estimate.", "Counting from the valence-band top, the study from r²SCAN+rVV10's energies, in the same gap, has (+1/−1) at 0.73 eV.", "At a charge of +1, it has 1 Se at 1.49 Å. At a charge of −1, it has 1 As at 1.53 Å, and one As atom has moved 1.4 Å away from it.", "The remaining notes are on the crystal's structure and ground state.", "The crystal's relaxation moved far from the starting structure.", "At its size, the gap in r²SCAN+rVV10 is typically 20 to 40% too narrow, by our tests, and can be under half the real one."]}, "run_times": {"this_property": ["Our DFT code, r²SCAN single point, 2 runs (10 atoms): 11 s (36 k-points) and 25 s (144 k-points) on 4 vCPUs (AMD EPYC).", "Our DFT code, r²SCAN single point with band energies, 3 runs (10 atoms, 36 k-points): from 12 s (bands at 35 k-points) to 18 s (bands at 66 k-points) on 4 vCPUs (AMD EPYC), summing to 42 s.", "Our DFT code, HSE06 single point with band energies (10 atoms, 80 k-points, bands at 6 k-points): 5.1 min on 16 vCPUs (Intel Xeon).", "Our DFT code, r²SCAN single point with band energies (10 atoms, 135 k-points, bands at 4 k-points): 14 s on 4 vCPUs (Intel Xeon).", "Our DFT code, r²SCAN DFPT Γ-point phonons, permittivity and Born charges with their ground state (10 atoms, 135 k-points, 600-point k-mesh for the density and further k-points of its own for the field's response): 2.2 min on 16 vCPUs (Intel Xeon).", "pydefect, finite-size charge corrections, 13 runs: 2 to 3 s each on 4 vCPUs, summing to 34 s.", "Its runs, timed or not, include those on the perfect crystal, and the semilocal search for the defect's structures."]}}